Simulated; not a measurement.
{"property": "core-level binding energies and their shifts (XPS)", "surface": "AlN(0001), with OH on three in four of the top Al atoms and H₂O on the rest", "species": "MoO2Cl2 (dichlorodioxomolybdenum), adsorbed whole. Its Mo is bonded to 1 O of the surface. It accepts 4 hydrogen bonds.", "series": ["Core levels after adsorption of MoO2Cl2 on hydroxylated (0001) faces of semiconductors, changing the compound", "Core levels after adsorption of MoO2Cl2 on AlN(0001), changing how the surface is ended"], "slab": "The slab was cut from the bulk crystal, with 4 bilayers, and H on three in four of the back's N atoms, which fills its bands. The lowest 2 bilayers and those H are held. The top's arrangement is the lowest in DFT of several that annealing with the learned potential PET-MAD-S proposed. Here its cell has 48 N, 48 Al, 24 H, 14 O, Mo and 2 Cl in all, on 1.00 nm², which makes 1.00 of the added species per nm². The slab is undoped, so the field of the crystal's spontaneous polarisation isn't screened by carriers. Its lowest empty level lies at its back, which narrows its gap and can take an adsorbate's electron. The clean face is metastable, as a rearranged form of a slab of 132 atoms lies about 2.1 eV lower in r²SCAN+rVV10.", "definition": "A binding energy is the energy that takes one electron out of that atom's core shell, with the other electrons relaxed and the nuclei held, as in the main line of an X-ray photoelectron spectrum (XPS). It counts from the clean face's vacuum level, with the substrate's own lines held where they are on the clean face, as spectra are aligned in practice. A measured spectrum counts from the sample's Fermi level, and so lies several eV lower, so it's the distances between the lines here, the substrate's included, that compare with one. A shift is this line less the other, so that a positive one is a higher binding energy. Its initial-state part is the change in the depth of the shell's Kohn–Sham level without a hole, and its final-state part is the rest, which is negative where the hole is better screened. Satellites, multiplets and vibrations are left out.", "method": "Plane-wave PAW DFT in VASP 6.6.1, in r²SCAN, HSE06 and PBEsol, all on that one structure, with a cutoff of 450 eV, real-space projectors, Gaussian smearing of 0.05 eV, the Γ point, and the Coulomb kernel cut off across the vacuum. The PAW files are N_GW, Al_GW, H, O, Mo_sv and Cl_GW. Each energy is the difference of two self-consistent total energies, with and without the hole (ΔSCF). The hole is spherical and has no spin, and the rest of the core is frozen. The runs have no spin. The electron leaves the slab. Our own classical correction turns the thin slab, with a hole in every cell, into a thick solid with one hole. It treats the hole as a charge in a layered dielectric (after Komsa and Pasquarello, Phys. Rev. Lett. 110, 095505, 2013), whose permittivity is the slab's own answer to a field in r²SCAN. With a hole the bands' fillings are held, with few or no empty bands, so VASP's warnings of too few bands and of their order are expected. The energy is minimised until a step gains under 3 meV, or for at most 16 steps (twice, if those still gain over 30), in PBEsol from the ground state's orbitals, and then in each other functional from the last one's. That aims at the state which grows out of the ground state, though where the hole pulls an empty level down, electrons can drift into it. Charges are Bader's, from critic2, and count the hole's own. They're only a rough guide to a shift, since a hole makes its atom's basin swell, and the border between two atoms of one element moves easily. So a species' gain of Bader electrons overstates what the hole draws from the slab, most of all where its atom is bonded to the surface. A bond here is a distance within about 0.4 Å of the sum of two covalent radii.", "scale": "", "known_errors": "Our lab check was on OH, water and small molecules on oxides, half of them on TiO₂. r²SCAN missed 14 measured shifts between two lines of one element in one sample by 0.30 eV on average, or 11% of their mean size (HSE06 by 0.31 eV and PBEsol by 0.29 eV), and by 1.1 at most, and had the right sign in 14 of the 14 of 0.2 eV or more. It missed 4 distances between lines of unlike elements by 0.34 eV on average, or 0.16% (HSE06 by 0.26 eV and PBEsol by 0.53 eV), and by 0.5 at most. That met our own marks. It had no case like this one, with such a species on this sort of substrate, so these values' errors may be larger. A transition metal's own line in a compound is less sure: r²SCAN missed 6 measured shifts of Ti, Cr, Fe and Co between gases by 0.45 eV on average, or 18% (HSE06 by 0.30 eV). The scale of Mo and Al is set in a metallic crystal, and carries over to other materials less well. On such scales r²SCAN's binding energies of gases were off from measurements by -0.1 to +0.1 eV for Sn, -1.2 to -0.3 eV for Ti, -1.1 to -0.3 eV for Cr, +0.3 to +0.4 eV for Fe and +0.2 to +0.9 eV for Co (at most 0.3%), and no other element was tested. A distance between such a line and another element's has that error too, and shifts between like compounds should be surer. On the molecules by which we chose the PAW files, r²SCAN's shifts differed on average from those of all-electron PySCF, whose whole core relaxes, by 0.17 eV for Mo (3%; 4 molecules; 0.04 eV in the final-state part alone), 0.09 eV for Cl (3%; 7 molecules; 0.03 eV in the final-state part alone), 0.03 eV for O (2%; 8 molecules; 0.05 eV in the final-state part alone), 0.15 eV for Al (6%; 6 molecules; 0.09 eV in the final-state part alone) and 0.04 eV for N (1%; 8 molecules; 0.02 eV in the final-state part alone). In tests on a few insulators and semiconductors, a line moved by 0.03 eV on average and 0.16 at most with the holes twice as far apart, at the same coverage (21 holes, in PBEsol); by 0.03 eV on average and 0.10 at most with a thicker slab (9 holes, in PBEsol); by 0.01 eV on average and 0.08 at most with a finer k-mesh (15 holes, in PBEsol); by 0.03 eV on average and 0.13 at most with a cutoff of 600 eV and exact projectors (9 holes, in r²SCAN). Between our thin slabs of one compound, the distance of the substrate's own lines from each other varies by up to about 0.4 eV (0.7 in SrTiO₃). No shift of a surface species from a free molecule was checked against measurements, and such a one also has the error of the face's vacuum level. The lines are for this coverage, and include the field of the species in the other cells. In three PBEsol tests outside metals, a quarter of the coverage moved a line by 0.14 to 0.37 eV, or 14 to 27% of the species' change to the vacuum level. A line also depends on its structure: bonds 0.02 Å shorter moved one molecule's Hf 4f by 0.22 eV.", "substrate": {"about": "Its own lines are of a hole on one atom near the clean slab's middle, which is only 5 Å under its outermost atoms, moved by their initial-state shifts to the mean of that element's atoms there.", "doubt": "This polar slab has a field of its own, which tilted the inner levels by about 0.38 eV a bilayer in a PBEsol test of one ending. That lowers the top's lines against the substrate's own by roughly 0.55 eV, which isn't taken out, and can be most of a shift.", "binding_energy_eV": {"Al 2p3/2": {"r²SCAN": 78.52, "HSE06": 78.49, "PBEsol": 78.33}, "N 1s": {"r²SCAN": 401.79, "HSE06": 401.89, "PBEsol": 401.9}}, "standard_deviation_of_those_atoms'_levels_in_r²SCAN_eV": {"Al": 0.2, "N": 0.04}, "electronic_permittivity_in_the_slab's_middle_in_r²SCAN": 4.3, "change_of_the_vacuum_level_from_the_clean_face's_in_r²SCAN_eV": 0.79}, "lines": [{"line": "Mo 3d5/2", "atom": "Mo1", "which_is": "Mo in MoO2Cl2, bonded to 2 O and 2 Cl, and to O of the surface", "atoms_like_it_with_itself": 1, "bond_lengths_ang": {"O": [1.69, 1.71], "Cl": [2.29, 2.32], "surface O": [2.16]}, "height_over_the_clean_face's_outermost_heavy_atom_ang": 2.1, "rerun": "So r²SCAN and HSE06 were run again from r²SCAN's own ground state, which stops sooner, with less of that transfer, and those are the values here. Where a transfer is real, the first value may be the better one. PBEsol's correction for the images takes the new dipole too. At first r²SCAN gave 237.41 eV.", "doubt": "Its energy was slow to settle, probably as electrons drifted into a level that the hole pulls down. So every functional's value may include some or all of that transfer, and a measured line may be split, or lie higher. The functionals differ by over 1 eV, which is far more than usual.", "binding_energy_eV": {"r²SCAN": 237.76, "HSE06": 238.51, "PBEsol": 237.18}, "shifts": [{"from": "free MoO2Cl2's Mo bonded to 2 O and 2 Cl", "eV": {"r²SCAN": -1.85, "HSE06": -1.76, "PBEsol": -1.96}, "initial-state_part_in_r²SCAN_eV": -0.25, "final-state_part_in_r²SCAN_eV": -1.6}], "in_r²SCAN": {"bader_charge_without_and_with_the_hole_e": [2.54, 2.21], "species'_gain_of_bader_electrons_with_the_hole": 0.36, "correction_for_the_hole's_images_already_included_eV": 3.76}}, {"line": "Cl 2p3/2", "atom": "Cl2", "which_is": "Cl in MoO2Cl2, bonded to Mo", "atoms_like_it_with_itself": 2, "bond_lengths_ang": {"Mo": [2.29]}, "height_over_the_clean_face's_outermost_heavy_atom_ang": 4.4, "doubt": "Its energy was slow to settle, probably as electrons drifted into a level that the hole pulls down. So every functional's value may include some or all of that transfer, and a measured line may be split, or lie higher. ", "binding_energy_eV": {"r²SCAN": 203.85, "HSE06": 203.92, "PBEsol": 203.85}, "shifts": [{"from": "free MoO2Cl2's Cl bonded to Mo", "eV": {"r²SCAN": -2.7, "HSE06": -2.67, "PBEsol": -2.72}, "initial-state_part_in_r²SCAN_eV": -1.48, "final-state_part_in_r²SCAN_eV": -1.22}], "in_r²SCAN": {"bader_charge_without_and_with_the_hole_e": [-0.48, 0.12], "species'_gain_of_bader_electrons_with_the_hole": 0.22, "range_of_the_like_atoms'_initial-state_shifts_from_this_one_eV": [0.0, 0.15], "correction_for_the_hole's_images_already_included_eV": 3.99}}, {"line": "O 1s", "atom": "O3", "which_is": "O in MoO2Cl2, bonded to Mo", "atoms_like_it_with_itself": 2, "bond_lengths_ang": {"Mo": [1.71]}, "hydrogen_bonds": ["accepted from O, 1.79 Å from the H", "accepted from O, 1.75 Å from the H"], "height_over_the_clean_face's_outermost_heavy_atom_ang": 1.6, "doubt": "Its energy was slow to settle, probably as electrons drifted into a level that the hole pulls down. So every functional's value may include some or all of that transfer, and a measured line may be split, or lie higher. ", "binding_energy_eV": {"r²SCAN": 536.33, "HSE06": 536.4, "PBEsol": 536.36}, "shifts": [{"from": "free MoO2Cl2's O bonded to Mo", "eV": {"r²SCAN": -2.07, "HSE06": -2.04, "PBEsol": -2.1}, "initial-state_part_in_r²SCAN_eV": -0.72, "final-state_part_in_r²SCAN_eV": -1.35}], "in_r²SCAN": {"bader_charge_without_and_with_the_hole_e": [-0.88, -0.6], "species'_gain_of_bader_electrons_with_the_hole": 0.23, "correction_for_the_hole's_images_already_included_eV": 3.79}}, {"line": "O 1s", "atom": "O4", "which_is": "surface O bonded to H and Al, and to Mo of the species", "atoms_like_it_with_itself": 1, "bond_lengths_ang": {"H": [1.03], "Al": [1.84], "species Mo": [2.16]}, "hydrogen_bonds": ["donated to O, 1.55 Å from the H"], "height_over_the_clean_face's_outermost_heavy_atom_ang": 0.1, "binding_energy_eV": {"r²SCAN": 536.43, "HSE06": 536.43, "PBEsol": 536.38}, "in_r²SCAN": {"bader_charge_without_and_with_the_hole_e": [-1.45, -0.89], "correction_for_the_hole's_images_already_included_eV": 3.56}}], "agreement_of_the_functionals": {"shifts_whose_sign_they_agree_on": 3, "shifts_whose_sign_they_disagree_on": 0, "their_mean_span": "0.10 eV, or 5% of the shifts' mean size"}, "clean_face's_top_atoms'_binding_energies_in_r²SCAN_eV": ["O bonded to H and Al, 0.0 Å deep: 536.32", "O bonded to 2 H and Al, 0.0 Å deep: 538.47"], "structure": {"about": "In Å, with z along the outward normal. The atoms with lines are numbered, and the rest of the species and the slab's nearest atoms follow.", "cell_ang": [[10.752, 0.0, 0.0], [-5.376, 9.311, 0.0], [0.0, 0.0, 26.0]], "atoms": ["Mo1 0.00 0.00 0.00", "Cl2 -0.50 -0.08 2.23", "O3 -1.61 -0.06 -0.57", "O4 0.63 -0.27 -2.05", "O 0.58 1.59 -0.04", "Cl 1.39 -1.83 0.35", "H 1.57 -0.69 -2.00", "H -2.21 1.30 -1.49", "H -2.28 -1.44 -1.49", "Al 0.35 -0.05 -3.85", "H 0.21 2.80 -1.48", "H 0.88 -3.16 -1.55", "O 2.91 -1.45 -2.22", "H 2.46 2.08 -1.73", "O -2.39 1.96 -2.18", "O 0.70 3.17 -2.23", "O -2.51 -2.04 -2.21", "N 2.12 0.00 -4.54", "N -0.56 -1.59 -4.48", "H 3.64 -0.97 -1.80", "N -0.56 1.50 -4.48", "O 0.35 -3.62 -2.21", "O 3.25 1.77 -2.19", "Al 3.04 -1.56 -3.96", "Al 0.33 -3.17 -3.90", "H 5.86 0.40 -1.55", "Al 3.04 1.54 -3.93", "H 1.93 4.31 -1.94"]}, "run_times": ["the ground state of a slab in VASP, in PBEsol and then r²SCAN and then HSE06, with its answer to a field (137 atoms): 1,159 s on 16 vCPUs (AMD EPYC).", "a core hole of a slab in VASP, in PBEsol and then r²SCAN and then HSE06, 4 runs (137 atoms): 583 to 1,116 s each on 16 vCPUs (AMD EPYC, Intel Xeon).", "a core hole of a slab in VASP, in r²SCAN and then HSE06 (137 atoms): 1,565 s on 16 vCPUs (Intel Xeon)."]}